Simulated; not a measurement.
{"formula": "Ti6Fe5Ir", "space_group": "Cmmm", "property": "relaxed structure and formation energy", "method": {"name": "r²SCAN", "program": "dft", "known_error": "On magnetic metals in our tests, it missed measured formation enthalpies by 0.08 eV per atom and volumes by 2% on average. Its competing phases and elements may have used any of our builds. Put on one zero, their energies agreed within 0.13 meV per atom in nine of ten, but about one magnetic run in fifty ended in another state."}, "notes": ["A learned potential took the relaxation's first steps, and DFT finished it. No distortion of lower symmetry was looked for, except any that an order of spins or orbitals brings, so the crystal may be unstable against one.", "The values with spin–orbit coupling rest on a further run, with no atom moved and the spins started along c. All the others leave it out.", "The hull is built from a list of measured and predicted phases of these elements, in the same method. Most of those were relaxed by a learned potential and then loosely by DFT, which in a few left the potential's cell as it was.", "In our tests the cohesive energies of 22 transition metals missed by 0.4 eV per atom on average, and a compound carries its elements' errors in proportion.", "The states at the Fermi level are averaged over about 0.1 eV.", "A label such as Ti1 counts that element's sites, in the structure's order.", "The formation energy is relative to ω-Ti (lower in r²SCAN than its usual form), ferromagnetic bcc Fe and fcc Ir.", "r²SCAN puts the magnetic metals Cr, Fe and Co too low in energy beside many of their compounds, so one that has been made can seem unstable, most of all where that element is among its competing phases. In our tests, the formation energies of CoSb, Co₂P, Zr₂Co, HfCo₂, FeGe, FeSi and Cr₃Si lay about 0.1 to 0.2 eV per atom above measured ones, but those of Pt's alloys with Cr or Fe (CrPt₃, FePt, FePt₃ and Fe₃Pt) lay about as far below.", "r²SCAN can give a metal moments that are too large, or that the real one lacks, and can choose the wrong order."], "structure": {"cell": {"a": 4.239, "b": 12.7, "c": 5.993}, "sites": [["Ti", "4k", 0, 0, 0.2418], ["Ti", "8n", 0, 0.3299, 0.247], ["Fe", "2b", 0.5, 0, 0], ["Fe", "4i", 0, 0.1662, 0], ["Fe", "4j", 0, 0.1665, 0.5], ["Ir", "2c", 0.5, 0, 0.5]], "relaxed_in": "r²SCAN", "before_relaxation": {"source": "a calculated one from the Alexandria database", "space_group": "Cmmm", "cell": {"a": 4.225, "b": 12.641, "c": 5.981}, "sites": [["Ti", "4k", 0, 0, 0.2412], ["Ti", "8n", 0, 0.3297, 0.2467], ["Fe", "2b", 0.5, 0, 0], ["Fe", "4i", 0, 0.1665, 0], ["Fe", "4j", 0, 0.167, 0.5], ["Ir", "2c", 0.5, 0, 0.5]]}}, "values": {"formation_energy_eV_per_atom": -0.371, "energy_above_hull_meV_per_atom": 4, "cohesive_energy_eV_per_atom": 5.25, "band_gap_eV": 0.0, "states_at_fermi_level_per_eV_per_atom": 0.48, "unenhanced_sommerfeld_coefficient_mJ_per_K2_per_mol_of_atoms": 1.13, "density_g_per_cm3": 7.81, "volume_Å3_per_atom": 13.44, "magnetic_order": "ferrimagnetic", "kind_of_order_is_decided_in_this_method": true, "net_moment_μB_per_formula_unit": 1.32, "formation_energy_with_spin_orbit_eV_per_atom": -0.372, "band_gap_with_spin_orbit_eV": 0.0, "states_at_fermi_level_with_spin_orbit_per_eV_per_atom": 0.49, "dimensions_of_bonding": 3, "is_polar": false, "nearest_neighbours_Å": {"Ti–Fe": 2.55, "Ti–Ir": 2.62}, "neighbours": {"Ti1": "6 Fe (2 at 2.56, 2 at 2.57 and 2 at 2.62 Å), 2 Ir at 2.62 Å and 6 Ti (1 at 2.90, 4 at 3.03 and 1 at 3.09 Å)", "Ti2": "7 Fe at 2.55 to 2.62 Å, 1 Ir at 2.64 Å and 6 Ti (2 at 2.94, 1 at 2.96 and 3 at 3.03 Å)", "Fe1": "8 Ti (4 at 2.57 and 4 at 2.62 Å), 4 Fe at 2.99 Å and 2 Ir at 3.00 Å", "Fe2": "8 Ti (2 at 2.55, 2 at 2.56 and 4 at 2.59 Å) and 6 Fe (2 at 2.99 and 4 at 3.00 Å)", "Fe3": "8 Ti (2 at 2.57, 4 at 2.61 and 2 at 2.62 Å), 2 Ir at 2.99 Å and 4 Fe at 3.00 Å", "Ir": "8 Ti (4 at 2.62 and 4 at 2.64 Å) and 6 Fe (4 at 2.99 and 2 at 3.00 Å)"}, "lowest_mixture_of_other_formulas": [{"formula": "TiFe", "space_group": "Pm-3m", "share_of_atoms": 0.667, "formation_energy_eV_per_atom": -0.228, "structure_is_from": "the Materials Project"}, {"formula": "Ti2FeIr", "space_group": "Fm-3m", "share_of_atoms": 0.333, "formation_energy_eV_per_atom": -0.669, "structure_is_from": "the Materials Project"}], "energy_above_that_mixture_meV_per_atom": 4}, "notes_on_the_results": {"notes": ["Another structure of this formula, one built by analogy with a form of Ti₆Mn₅Ir, in space group Immm, lies 1 meV per atom below the crystal, which counts as a tie, and has nearly the same volume."]}, "run_times": {"relaxation_and_ground_state": ["The learned potential PET-OMat, first guess at the structure, which DFT may not use (12 atoms): 8 s on 4 vCPUs (AMD EPYC).", "r²SCAN single point (12 atoms, 72 k-points, spin-polarised): 80 s on 4 vCPUs (Intel Xeon).", "r²SCAN single point (12 atoms, 270 k-points, spin-polarised, light settings): 16 s on 16 vCPUs (AMD EPYC).", "r²SCAN relaxation, 4 runs (spin-polarised): from 18 s (12 atoms, 270 k-points, 7 steps) to 70 s (12 atoms, 192 k-points, 13 steps) on 16 vCPUs, summing to 3.0 min.", "r²SCAN single point (12 atoms, 270 k-points, light settings): 15 s on 4 vCPUs (Intel Xeon).", "r²SCAN single point, 94 runs (spin-polarised): from 6 s to 3.8 min (both of those: 12 atoms, 270 k-points, light settings) on 16 vCPUs, summing to 56 min.", "r²SCAN single point with band energies (12 atoms, 540 k-points, bands at 220 k-points, spin-polarised): 23 s on 16 vCPUs (AMD EPYC).", "r²SCAN single point with density of states (12 atoms, 144 k-points, 1,152-point k-mesh for the density of states, spin-polarised): 31 s on 16 vCPUs (Intel Xeon).", "r²SCAN+SOC single point with density of states (12 atoms, 144 k-points, 1,152-point k-mesh for the density of states): 48 s on 16 vCPUs (AMD EPYC).", "Together these used 16 vCPU-hours."]}}